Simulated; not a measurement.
{"formula": "CdZn3Se4", "space_group": "Amm2", "property": "point defect", "of": {"defect": "F on Se's site", "site": ["Se", "2b", 0.5, 0, 0.8606]}, "method": {"name": "r²SCAN+rVV10 supercell at one k-point, searched from several starting structures in PBEsol, corrected for its size, and set against HSE06's band edges", "program": "VASP 6.6.1, with our DFT code for the band edges and the permittivity, and pydefect 0.10.1 for the correction"}, "notes": ["Charges from +1 to −1 were calculated, in a supercell of 48 atoms whose images lie 10.8 Å apart. There, at one mean-value k-point, away from Γ, VASP relaxed 15 defect structures with PBEsol, and then, with r²SCAN+rVV10, the best at each charge that the defect held. A relaxation stops, often at its first step in the second functional, once it is predicted to gain under 4 meV more in the first or 8 meV in the second, and that gain is counted. One that runs out of steps may have up to 50 meV left. The size correction (after Kumagai and Oba) uses a static permittivity of 9.6 to 9.7 by axis. Of three sites it is on the one that is lowest at a charge of +1, by 0.19 and 0.64 eV in PBEsol. Its other charges were started only there, and on another site its levels may differ.", "Only the nearest neighbours are listed, so longer bonds may be left out.", "The remaining notes are on the crystal's structure and ground state.", "The gap in r²SCAN+rVV10 is typically 20 to 30% too narrow, by our tests."], "caution": "The crystal's structure or ground state is in some doubt; see the notes after the results.", "structure": {"cell": {"a": 4.057, "b": 8.147, "c": 11.548}, "sites": [["Cd", "2a", 0, 0, 0], ["Zn", "2a", 0, 0, 0.4969], ["Zn", "4e", 0.5, 0.2486, 0.2477], ["Se", "2b", 0.5, 0, 0.3722], ["Se", "2b", 0.5, 0, 0.8606], ["Se", "4d", 0, 0.2381, 0.6284]], "relaxed_in": "r²SCAN+rVV10", "starting_structure": "a calculated one from the Materials Project"}, "values": {"host_band_gap_eV": 2.03, "stable_charges": [1, -1], "transition_levels": [{"charges": "+1/-1", "above_valence_band_eV": 1.59, "below_conduction_band_eV": 0.44}], "formation_energy_with_fermi_level_at_valence_band_top_eV": {"+1": -0.35, "0": 1.38, "-1": 2.82}, "formation_energy_with_fermi_level_in_mid_gap_eV": 0.67, "growth_for_these_energies": {"favours_the_defect": "most", "chemical_potentials_from_elements_at_0_K_eV": {"F": -3.83, "Se": -1.45}, "in_equilibrium_with": ["the phases into which the crystal would decompose, in its place", "elemental Cd", "solid CdSe from the Materials Project", "solid ZnSe from the Materials Project", "solid ZnF₂ from the Materials Project"]}, "capture_of_a_carrier": {"charge_before": -1, "captures": "hole", "zero_phonon_line_eV": 1.44, "relaxation_energy_eV": 0.47, "mean_phonon_energy_meV": 20, "huang_rhys_factor": 23.7, "classical_barrier_to_nonradiative_capture_eV": 0.5, "emission_peak_if_radiative_eV": 0.97, "emission_width_at_300_K_eV": 0.38}}, "ground_state": {"method": "r²SCAN+rVV10", "program": "our DFT code", "energy_above_hull_meV_per_atom": 19, "magnetic_order": "none"}, "notes_on_the_results": {"notes": ["Aligned by the mean electrostatic potential, HSE06's valence-band top lies 0.30 eV below r²SCAN+rVV10's, and its conduction-band bottom 0.27 eV above r²SCAN+rVV10's, whose gap is 1.46 eV with the supercell's settings. Unless it is said below, a deep level stays put while those edges move, so its depth changes by that edge's shift.", "The level (+1/−1) takes more than one electron at once (negative U), and there the charge 0 lies 0.14 eV higher.", "At a charge of +1, it has 1 Zn at 2.07 Å and 2 Cd at 2.35 Å, where Se had 2 Zn at 2.43 Å and 2 Cd at 2.59 Å (of which 1 Zn is now 3.52 Å away), and lies 0.6 Å off the site. At a charge of −1, it has 2 Zn at 2.01 Å, where Se had 2 Zn at 2.43 Å and 2 Cd at 2.59 Å (of which 2 Cd are now 2.86 to 2.90 Å away), and lies 1.1 Å off the site, and 2 Cd atoms have moved 0.7 Å towards the defect's site.", "These energies put the crystal 19 meV per atom above its competing phases of other formulas, which is within the functional's error, so it is taken as level with them, which narrows the chemical potentials' range or fixes them.", "At a charge of −1 the defect can capture a hole from the valence-band top, which frees 1.44 eV. The atoms then move, by 3.9 amu^½ Å in mass-weighted distance, and give 0.47 eV to phonons, so the emission peaks at 0.97 eV. Of that relaxation, 0.09 eV is the correction for the cell's size, mostly for the ions' polarisation beyond it. The motion and its forces are only those within the cell. By the forces that set off that motion, the phonons' mean energy is 20 meV, and so the Huang–Rhys factor is 24. That makes the band 0.23 eV wide at half its height in the cold, and 0.38 eV at 300 K. The two states' parabolas cross 0.50 eV up, which is the classical barrier to capture without light. Any error in HSE06's gap passes into these energies. This capture is at the level (0/−1), 1.44 eV above the valence-band top and 0.59 eV below the conduction-band bottom. That isn't among the levels above, since the state at a charge of 0 misses being stable by 0.14 eV where it comes nearest. In that state, with one unpaired electron and 50% of the atoms' spin on two Cd and one F, it has 2 Zn at 2.09 Å and 2 Cd at 2.64 Å, where Se had 2 Zn at 2.43 Å and 2 Cd at 2.59 Å, and lies 0.6 Å off the site. Stiff modes rule the phonons' mean energy, so the Huang–Rhys factor is a lower bound. In our tests in GaN, this method's emission peaks were 0.15 to 0.9 eV too low.", "F₂ is taken as no richer than at 1000 K and 1 bar, and all else is at 0 K. With the Fermi level less than 0.35 eV above the valence-band top its energy is below zero, so it would form until it had pushed the Fermi level back.", "The remaining notes are on the crystal's structure and ground state.", "Another structure of this formula, one from the Materials Project in space group P-43m, lies 6 meV per atom below the crystal."], "on_the_method": {"known_error": "Twenty donors' levels were 0.15 eV from measured ones on average, but the seven deeper than 0.1 eV were 0.4 off and the worst 1.4; formation energies were 0.5 eV off for Schottky and Frenkel pairs, nearly all in halides, and a like calculation of neutral oxygen vacancies was 0.8 eV off."}}, "run_times": {"this_property": ["Our DFT code, r²SCAN single point, 2 runs (8 atoms): 9 s (54 k-points) and 20 s (224 k-points) on 4 vCPUs (AMD EPYC).", "Our DFT code, r²SCAN single point with band energies, 2 runs (8 atoms, 54 k-points): 8 s (bands at 4 k-points) and 14 s (bands at 76 k-points) on 4 vCPUs (AMD EPYC).", "Our DFT code, HSE06 single point (8 atoms, 54 k-points): 24 s on 16 vCPUs (AMD EPYC).", "Our DFT code, r²SCAN single point with band energies (8 atoms, 96 k-points, bands at 4 k-points): 11 s on 4 vCPUs (Intel Xeon).", "Our DFT code, r²SCAN DFPT Γ-point phonons, permittivity and Born charges with their ground state (8 atoms, 80 k-points, 539-point k-mesh for the density and further k-points of its own for the field's response): 2.6 min on 16 vCPUs (Intel Xeon).", "pydefect, finite-size charge corrections, 14 runs: 2 to 3 s each on 4 vCPUs (Intel Xeon), summing to 32 s.", "Its runs, timed or not, include those on the perfect crystal, and any on an element, but not those behind its hull of competing phases."]}}